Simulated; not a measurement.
{"formula": "FeSi2", "space_group": "Cmce", "property": "point defect", "of": {"defect": "In on Si's site", "site": ["Si", "16g", 0.1282, 0.2265, 0.4506]}, "method": {"name": "DD-RSH-CAM supercell at one k-point, with the atoms relaxed from where r²SCAN left them after a search in PBEsol, and corrected for its size, with r²SCAN's changes of energy in a larger supercell of 144 atoms", "program": "VASP 6.6.1, with our DFT code for the band gap and the permittivities, and pydefect 0.10.1 for the correction", "known_error": "Four deep acceptors' levels were 0.4 to 1.2 eV deeper than measured; those tests had no larger supercell and no relaxation in the hybrid."}, "notes": ["An element's sites are numbered in the order in which the structure lists them.", "The remaining notes are on the crystal's structure and ground state.", "In an intermetallic compound, boride, carbide or silicide of a transition metal, the gap in r²SCAN can be too wide as well as too narrow."], "caution": "Some of these results are doubtful; see the notes after them.", "structure": {"cell": {"a": 9.815, "b": 7.704, "c": 7.755}, "sites": [["Fe", "8d", 0.2168, 0, 0], ["Fe", "8f", 0, 0.1932, 0.1878], ["Si", "16g", 0.1267, 0.0444, 0.727], ["Si", "16g", 0.1282, 0.2265, 0.4506]], "relaxed_in": "r²SCAN", "starting_structure": "a measured one from the Crystallography Open Database"}, "values": {"stable_charges": null, "transition_levels": null}, "ground_state": {"method": "r²SCAN", "program": "our DFT code", "energy_above_hull_meV_per_atom": 0, "magnetic_order": "none"}, "notes_on_the_results": {"notes": ["Charges from +3 to −1 were calculated, in a supercell of 72 atoms whose images lie 9.8 Å apart. There, at one mean-value k-point, away from Γ, VASP relaxed 33 defect structures with PBEsol, and then, with r²SCAN, the best at each charge that the defect held. A relaxation stops, often at its first step in the second functional, once it is predicted to gain under 4 meV more in the first or 8 meV in the second, and that gain is counted. One that runs out of steps may have up to 50 meV left. The size correction (after Kumagai and Oba) uses a static permittivity of 38 to 40 by axis. Each of two sites of Si had its own search through the charges. The numbers here are for the site Si2, on which the defect costs least in r²SCAN, to within 0.05 eV, at a charge of 0.", "VASP then relaxed the perfect cell and five of the defect's structures in DD-RSH-CAM, on the same lattice. The perfect cell's atoms moved by up to 0.04 Å, which gained 0.20 eV, and the defect's structures were given the same moves beforehand. The valence-band top is the perfect cell's highest level, moved by r²SCAN's step from its k-point to the true top. The gap of 1.50 eV is DD-RSH-CAM's by our DFT code on r²SCAN's structure, plus the 0.03 eV by which relaxing widened it at the cell's k-point. DD-RSH-CAM's share of exact exchange falls from 100% at short range to 5% at long range, which is the inverse of the crystal's electronic permittivity, and is half way between at 0.3 Å. Where a band edge is made of d levels whose shell isn't full, DD-RSH-CAM's gap can be far too wide: by 1 to 3 eV in the monoxides from MnO to NiO (Liu et al., 2020, J. Phys.: Condens. Matter 32, 015502). In our tests it is 0.7 eV too wide in TiO₂, whose shell is empty, and in LiCoO₂, whose cobalt has no moment, it is 6.5 eV where HSE06 gives 4.2.", "With r²SCAN, VASP also relaxed the states that are stable or nearly so in a larger supercell, of 144 atoms whose images lie 12.5 Å apart, and corrected them likewise. That changed their energies by −0.05 eV at +1, +0.01 eV at 0 and 0.00 eV at −1. DD-RSH-CAM wasn't run in that cell, and its energies at those charges are given the same changes.", "Its levels in DD-RSH-CAM aren't settled, since not every run finished soundly.", "Counting from the valence-band top, the study from r²SCAN's energies, in HSE06's gap of 1.6 eV, has (0/−1) at 0.36 eV. That puts (0/−1) 1.23 eV below HSE06's conduction-band bottom.", "These further numbers aren't settled. By DD-RSH-CAM's own states, at +3 and −1, the charge is −1 throughout the gap."]}, "run_times": {"this_property": ["Our DFT code, r²SCAN DFPT permittivity and Born charges with their ground state (24 atoms, 72 k-points, further k-points of its own for the field's response): 58 s on 16 vCPUs (AMD EPYC).", "Our DFT code, RPA@r²SCAN dielectric matrix at one q-point with its ground state (24 atoms, 2 k-points, 1,223 empty bands, 150 eV screening cutoff): 47 s on 16 vCPUs (AMD EPYC).", "Our DFT code, DD-RSH-CAM single point (24 atoms, 64 k-points): 4.8 min on 16 vCPUs (AMD EPYC).", "Our DFT code, DD-RSH-CAM's screened stand-in single point with band energies (24 atoms, 64 k-points, bands at 4 k-points): 4.9 min on 16 vCPUs (AMD EPYC).", "Our DFT code, r²SCAN single point (24 atoms, 36 k-points): 13 s on 4 vCPUs (AMD EPYC).", "Our DFT code, HSE06 single point with band energies (24 atoms, 64 k-points, bands at 4 k-points): 3.9 min on 16 vCPUs (AMD EPYC).", "Our DFT code, r²SCAN single point with band energies (24 atoms, 64 k-points, bands at 4 k-points): 18 s on 4 vCPUs (AMD EPYC).", "Our DFT code, r²SCAN DFPT Γ-point phonons, permittivity and Born charges with their ground state (24 atoms, 72 k-points, further k-points of its own for the field's response): 91 s on 16 vCPUs (AMD EPYC).", "pydefect, finite-size charge corrections, 62 runs: 2 to 4 s each on 4 vCPUs, summing to 2.6 min.", "Its runs, timed or not, include those on the perfect crystal, and the semilocal search for the defect's structures."]}}